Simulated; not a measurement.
{"formula": "La3GaO6", "space_group": "Cmc2_1", "property": "point defect", "of": {"defect": "Ga on La's site", "site": ["La", "8b", 0.1937, 0.3929, 0.0375]}, "method": {"name": "HSE06 supercell at one k-point, with the atoms held where r²SCAN left them after a search in PBEsol, and corrected for its size", "program": "VASP 6.6.1, with our DFT code for the band gap and the permittivities, and pydefect 0.10.1 for the correction", "known_error": "This sort of defect wasn't checked systematically, but donors' levels deeper than 0.1 eV were 0.3 eV from measured ones on average, and anion vacancies' 0.5 eV."}, "notes": ["An electron that might trap itself beside it wasn't sought. This Ga has no valence electron left to give once the defect's charge is 0, so at +2 the further holes are on the host's atoms. Only the nearest neighbours are listed, so longer bonds may be left out.", "The remaining notes are on the crystal's structure and ground state.", "The gap in r²SCAN is typically 20 to 30% too narrow, by our tests."], "caution": "Some of these results are doubtful; see the notes after them.", "values": {"host_band_gap_eV": 5.48, "stable_charges": [2, 0, -2], "further_charges_may_be_stable": true, "transition_levels": [{"charges": "+2/0", "above_valence_band_eV": 1.45, "below_conduction_band_eV": 4.03}, {"charges": "0/-2", "above_valence_band_eV": 3.85, "below_conduction_band_eV": 1.63}]}, "structure": {"cell": {"a": 9.404, "b": 11.829, "c": 5.684}, "sites": [["La", "4a", 0, 0.1053, 0], ["La", "8b", 0.1937, 0.3929, 0.0375], ["Ga", "4a", 0, 0.3085, 0.5752], ["O", "4a", 0, 0.286, 0.2537], ["O", "4a", 0, 0.4547, 0.6992], ["O", "8b", 0.1516, 0.2402, 0.7365], ["O", "8b", 0.159, 0.0114, 0.2719]], "relaxed_in": "r²SCAN", "starting_structure": "a calculated one from the Materials Project"}, "ground_state": {"method": "r²SCAN", "program": "our DFT code", "energy_above_hull_meV_per_atom": 0, "magnetic_order": "none"}, "notes_on_the_results": {"notes": ["Charges from +2 to −2 were calculated, in a supercell of 60 atoms whose images lie 9.5 Å apart. There, at one mean-value k-point, away from Γ, VASP relaxed 21 defect structures with PBEsol, and then, with r²SCAN, the best at each charge that the defect held. A relaxation stops, often at its first step in the second functional, once it is predicted to gain under 4 meV more in the first or 8 meV in the second, and that gain is counted. One that runs out of steps may have up to 50 meV left. The size correction (after Kumagai and Oba) uses a static permittivity of 16.4 to 18.5 by axis. Of two sites it is on the one that is lowest at a charge of 0, by 0.78 eV in PBEsol. Its other charges were started only there, and on another site its levels may differ.", "VASP then ran HSE06 on five of the defect's structures and on the perfect cell, with the atoms held. Those are the states that were stable in r²SCAN or might become so, and the hybrid hasn't tested any other charge. The valence-band top is the perfect cell's highest level, moved by r²SCAN's step from its k-point to the true top, and the gap of 5.5 eV is HSE06's by our DFT code.", "As the Fermi level rises through the gap, the defect's charge goes from +2 to 0, then −2. (+2/0) lies 1.45 eV above the valence-band top and 4.03 eV below the conduction-band bottom. It takes more than one electron at once (negative U), and there the charge +1 lies 0.38 eV higher. (0/−2) lies 3.85 eV above the valence-band top and 1.63 eV below the conduction-band bottom. It takes more than one electron at once, but there the charge −1 lies 0.08 eV higher, so near that a negative U isn't shown.", "Counting from the valence-band top, the study from r²SCAN's energies, in the same gap, has (+2/0) at 1.27 eV; (0/−2) at 3.86 eV.", "At a charge of 0, it has 5 O at 1.89 to 2.16 Å, where La had 7 O at 2.34 to 2.75 Å (of which 2 O are now 3.41 to 3.58 Å away), and lies 0.6 Å off the site. At a charge of −2, it has 3 O at 2.14 to 2.17 Å, where La had 7 O at 2.34 to 2.75 Å (of which 4 O are now 3.00 to 3.45 Å away), and lies 0.4 Å off the site, and one O atom has moved 0.8 Å away from the defect's site. At a charge of +2, it has 4 O at 1.84 to 1.92 Å, where La had 7 O at 2.34 to 2.75 Å (of which 3 O are now 2.60 to 3.63 Å away), and lies 0.8 Å off the site, and one O atom has moved 1.3 Å towards the defect's site, and two O have formed a bond of 1.50 Å.", "Much of the conduction-band bottom lies on La, whose 4f levels r²SCAN misplaces, so the defect's levels are less sure than usual.", "In the study in r²SCAN, but for the move of the valence-band top to HSE06's, the last hole at a charge of +2 is bound hardly more deeply, if at all, than one that traps itself in the perfect crystal, which gains 0.64 eV with its self-interaction avoided. So it may belong or pass to the host, and that charge may not be stable. HSE06 often makes so wide a gap too narrow, by a few tenths of an eV or, in the widest, by over 2 eV, so levels may lie further from one edge or both than is given, and one just inside the true gap may be missed."]}, "run_times": {"this_property": ["Our DFT code, r²SCAN single point (20 atoms, 32 k-points): 17 s on 4 vCPUs (AMD EPYC).", "Our DFT code, HSE06 single point with band energies (20 atoms, 16 k-points, bands at 1 k-point): 1.8 min on 16 vCPUs (AMD EPYC).", "Our DFT code, r²SCAN single point with band energies (20 atoms, 54 k-points, bands at 4 k-points): 24 s on 4 vCPUs (AMD EPYC).", "Our DFT code, r²SCAN DFPT Γ-point phonons, permittivity and Born charges with their ground state (20 atoms, 32 k-points, further k-points of its own for the field's response): 55 s on 16 vCPUs (AMD EPYC).", "pydefect, finite-size charge corrections, 24 runs: 2 to 3 s each on 4 vCPUs, summing to 51 s.", "Its runs, timed or not, include those on the perfect crystal, and the semilocal search for the defect's structures."]}}